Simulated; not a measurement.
{"formula": "Ca3Ni4P4", "space_group": "Immm", "property": "orbital make-up of the electronic states", "method": {"name": "r²SCAN, with Löwdin's projections of the states", "program": "our DFT code", "known_error": "In our tests on 61 crystals, our DFT code and VASP agreed within 0.05 eV on a centre and 1 point on a share nine times in ten, but another choice of orbitals often changes a share by 10 to 60% of itself, and typically moves a centre by 0.1 eV, or by 0.3 for an early metal's d and 0.7 for a metal's p."}, "notes": ["Our DFT code projects the states on free atoms' orbitals, made orthogonal by Löwdin's method, and our own script averages over energy, so counts and shares are approximate.", "A shell's centre is the mean energy of the middle 80% of its filled states, over all its element's atoms, and its marks are the means around their 10% and 90% points. Its count includes its share of the bonds, so a formally empty shell has one too.", "Energies are from the Fermi level, and states are counted down to −12 eV, or −17 for P 3p. A shell may have gaps between its marks, so its centre is a mean and needn't be a level. Weight in a distant band can pull a mark far out, and the centre too.", "Densities of states are of both spins, and are converged to about 5%, except beside narrow peaks and in dips. Those at the Fermi level are averaged over about 0.1 eV, so beside a steep edge they take in its tail.", "The rest of the states lies in shells that aren't named, such as most elements' outer s, or in no orbital, as between the atoms. Most metals' empty p shells aren't projected on, so their neighbours' counts and shares take in part of that weight.", "The empty d shell of Ca is projected on for the shares, and not for the counts.", "The d shell of Ca is wide enough to take in part of the neighbours' states, so its weight at the Fermi level can be too high."], "structure": {"cell": {"a": 3.871, "b": 3.988, "c": 22.581}, "sites": [["Ca", "2a", 0, 0, 0], ["Ca", "4j", 0.5, 0, 0.1477], ["Ni", "4i", 0, 0, 0.2495], ["Ni", "4j", 0.5, 0, 0.4025], ["P", "4i", 0, 0, 0.4474], ["P", "4j", 0.5, 0, 0.3042]], "relaxed_in": "r²SCAN", "starting_structure": "a calculated one from the Alexandria database"}, "values": {"filled_shells": {"Ni 3d": {"electrons_per_atom": 9.0, "centre_eV": -2.09, "lower_mark_eV": -4.0, "upper_mark_eV": -0.8}, "P 3p": {"electrons_per_atom": 4.2, "centre_eV": -4.0, "lower_mark_eV": -5.9, "upper_mark_eV": -0.9}}, "states_at_the_fermi_level_per_eV_per_atom": 0.56, "mean_states_per_eV_per_atom_in_ranges_from_the_fermi_level": {"−1.5 to 0 eV": 0.76, "−0.3 to 0 eV": 0.64, "0 to 0.3 eV": 0.49, "0 to 1.5 eV": 0.32}, "shares_at_the_fermi_level_percent": {"Ni 3d": 49, "P 3p": 28, "Ca 3d": 13, "the rest": 10}, "states_at_the_fermi_level_per_eV_per_atom_of_its_element": {"Ca 3d": 0.27, "Ni 3d": 0.75, "P 3p": 0.42}}, "ground_state": {"method": "r²SCAN", "program": "our DFT code", "energy_above_hull_meV_per_atom": 10, "magnetic_order": "none"}, "notes_on_the_results": {"notes": ["Within 1.5 eV of the Fermi level the density of states, per eV and atom and averaged over about 0.1 eV, is highest (1.49) at the lower end of that range. Within 1.5 eV of the Fermi level it is lowest (0.25) at +1.05 eV."]}, "run_times": {"this_property": ["Our DFT code, r²SCAN single point with density of states, 2 runs (11 atoms, 9×9×9 k-mesh, 17×17×17 k-mesh for the density of states): 52 to 54 s each on 16 vCPUs (AMD EPYC).", "Of these, the runs added for the analysis of the shells (methods run: r²SCAN) used 14 vCPU-minutes.", "Of these, the runs added for the analysis of the Fermi level (methods run: r²SCAN) used 14 vCPU-minutes.", "A calculation may also rest on runs that weren't added for it."]}}